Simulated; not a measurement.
{"formula": "BaCaGa4O8", "space_group": "P-31m", "property": "spin–orbit splittings at the band edges", "method": {"name": "r²SCAN with spin–orbit coupling", "program": "dft", "known_error": "In our tests on 11 semiconductors with no atom heavier than tellurium, r²SCAN's split-off energies were typically 5% under the measured ones (in Carrier and Wei, arXiv:cond-mat/0403409), while its gaps are usually too narrow, and its spin splittings have had only one test against measurement (Sakano et al., arXiv:1205.3005)."}, "notes": ["The bands, and so the gap, were made self-consistent with spin–orbit coupling, with no atom moved.", "The crystal has an inversion, which with time reversal keeps every level twofold, so no band's spins are split.", "The remaining notes are on the crystal's structure and ground state.", "The gap in r²SCAN is typically 20 to 30% too narrow, by our tests."], "structure": {"cell": {"a": 5.346, "c": 7.74}, "sites": [["Ba", "1a", 0, 0, 0], ["Ca", "1b", 0, 0, 0.5], ["Ga", "4h", "1/3", "2/3", 0.2363], ["O", "2c", "1/3", "2/3", 0], ["O", "6k", 0.3378, 0, 0.3039]], "relaxed_in": "r²SCAN", "starting_structure": "a calculated one from the Open Quantum Materials Database"}, "values": {"r²SCAN_gap_without_the_coupling_eV": 3.47, "r²SCAN_gap_with_the_coupling_eV": 3.46, "valence_top_at": "Γ", "conduction_bottom_at": "Γ", "valence_spin_splitting_meV": 0, "valence_spin_splitting_coefficient_α_eV_Å": 0, "conduction_spin_splitting_meV": 0, "conduction_spin_splitting_coefficient_α_eV_Å": 0}, "ground_state": {"method": "r²SCAN", "program": "dft", "energy_above_hull_meV_per_atom": 0, "magnetic_order": "none"}, "notes_on_the_results": {"notes": ["Without the coupling, neither edge is a threefold level that lies clear of the other bands, so no split-off energy is given."]}, "run_times": {"this_property": ["r²SCAN+SOC single point with band energies (14 atoms, 48 k-points, with a search for the band edges over many further k-points): 12 s on 16 vCPUs (AMD EPYC)."]}}